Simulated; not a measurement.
{"step": "HCHO* → CH2* + O*", "covered_by": "F*, 14 in the cell, or 13.6 a nm²", "face": "Ir(111)", "about": "Part of a network of reactions for the thermal atomic layer deposition of Ir on itself. The slab was cut from the crystal at rev-vdW-DF2's lattice (a = 3.859 Å), and is 11.1 Å thick, with its lowest 67% of atoms held. In rev-vdW-DF2's tests of this slab with Cl, CO and an adatom, a finer k-mesh than the energies' moved an energy of adsorption by up to 0.02 eV (1.0%), a wider cell (where the site was the same) by 0.05 eV (2.3%), and more held layers by 0.06 eV (2.9%), where the percentages are of those energies' mean size.", "method": "Plane-wave PAW DFT in our DFT code. rev-vdW-DF2 made the structures and vibrations, from starts that learned potentials proposed, and r²SCAN+rVV10, optB88-vdW and RPBE are single points on those structures. optB88-vdW is close kin to rev-vdW-DF2, so their agreement shows little. RPBE has no dispersion, so it binds large fragments too weakly, to the slab and to each other. A star marks what is adsorbed. Energies are electronic, with no zero-point energy unless they say so. PET-MAD ran with D3 dispersion. The slab is Ir96, with its lowest 64 atoms held, in a cell of 1.03 nm² by 27.5 Å, with a dipole correction. Its k-mesh is 2×2 shifted for structures and 3×3 shifted for energies, which are extrapolated from a Gaussian smearing of 0.2 eV. Each energy had a search for lower electronic states. rev-vdW-DF2's also tested for a magnet, and the other methods have spin only where it found one. In a bond or a structure the slab's atoms are marked (s) and the layer's (l), and z is from the slab's highest atom under the layer alone. Atoms count as bonded within 1.22 times the sum of their covalent radii plus 0.1 Å, and hollows of different stacking aren't told apart. Wavenumbers are with the slab held still, so by the reduced mass the stretch of a bond to one of its atoms is too low, by up to about half where that atom is much the lighter. The layer is held still too, so the stretch of a heavy atom's bond to one of its light atoms can be several times too low. The layer's copies are spectators, and whatever the equation names is added to them. Every structure has that same count, which stay whole on the slab but are arranged anew, and its energy is taken against the layer alone, as its own search arranged it, which needn't be the lowest way. What is added can squeeze the spectators into the rest of a small cell, which can cost more than on a wide face at this coverage. Only a metal atom that is added, bare or in a complex, may bond to spectators, and not if one of its ligands is their like. Any other bond to one counts as another species, and so as another step. Whether such a layer would form, or last at a process's temperature, isn't tested here. Each reactant and product is at its lowest found, in a cell of its own with the whole layer.", "the_layer_alone_in_rev-vdW-DF2": {"copies_by_their_bonds": {"F to 1 Ir": 14}}, "search": "The learned potential PET-MAD began 18 scans and 40 guesses with the bonds half made, tried tops in 64 further arrangements of the spectators, and refined the lowest. DFT tried 1 of its lowest paths, and a lower one may exist. Moves between sites, of the spectators too, are taken to be faster than the step.", "known_errors": ["Against 15 barriers of small molecules on Ru, Rh, Ir and NiAl, derived from measurements (three are those of functionals that match molecular beams, one of them RPBE), the mean absolute error was 0.41 eV (46% of the mean size) in rev-vdW-DF2, 0.50 (55%) in r²SCAN+rVV10, 0.35 (39%) in optB88-vdW and 0.16 (18%) in RPBE. On average rev-vdW-DF2 put the 7 from the gas 0.56 eV (77%) too low, the 5 splittings on the surface 0.29 eV (31%) too low and the 3 recombinations 0.28 eV (22%) too high. In rev-vdW-DF2, 29 differences between them of over 0.2 eV (0.87 on average) were 58% off, and 86% had the right sign. So rev-vdW-DF2 missed our pass mark (0.2 eV and 25%, with differences under 50% off and 85% right in sign). RPBE met it. Trends between faces are barely tested. No measured case had a halogen, a precursor or a large ligand, or was on Mo or a silicide.", "That check is of clean faces. Among spectators only two values were checked, water's binding among O on Ru and CO's barrier to burning among O on Rh (with 0.44 of a layer, against the measured 0.5), and the mean absolute error was 0.18 eV (20% of the mean size) in rev-vdW-DF2, 0.33 (37%) in r²SCAN+rVV10, 0.18 (21%) in optB88-vdW and 0.27 (30%) in RPBE. These are too few for a pass.", "A lower arrangement may exist. A fragment that is no step's reactant has seldom had such a start.", "Of 161 random states and tops on covered faces, a search twice as long from another seed found one lower by over 0.1 eV for 29 (18%), by 1.12 eV at most, and only a higher one for 25. It found one for 1 of the 2 that had none.", "In 14 random cases with no spin in the narrower cells, VASP's r²SCAN+rVV10 gave the saddles' heights over their two ends within 0.008 eV of this program's on average (1.0% of their mean size), and 0.04 eV at worst."], "outcome": "The top is a saddle that was converged on DFT's forces, with a negative curvature along its mode. DFT relaxations from its two sides gave the structures before and after it. Those could stop at 0.05 eV/Å, so either may be a shelf and no true minimum.", "top_above_the_reactants_eV": {"covered": {"rev-vdW-DF2": 1.54, "r²SCAN+rVV10": 1.68, "optB88-vdW": 1.59, "RPBE": 1.76, "range": "0.22 eV, 13% of their mean size (0.14 eV without RPBE)"}}, "top_above_the_free_molecule_eV": {"covered": {"rev-vdW-DF2": -0.19, "r²SCAN+rVV10": -0.38, "optB88-vdW": -0.19, "RPBE": 0.98, "range": "1.36 eV, 313% of their mean size (0.19 eV without RPBE)", "signs": "differ, but only by RPBE's"}, "clean": {"rev-vdW-DF2": -0.09, "r²SCAN+rVV10": -0.3, "optB88-vdW": -0.08, "RPBE": 0.71}}, "top_above_the_products_eV": {"covered": {"rev-vdW-DF2": 0.17, "r²SCAN+rVV10": 0.24, "optB88-vdW": 0.17, "RPBE": 0.12, "range": "0.12 eV, 69% of their mean size (0.07 eV without RPBE)"}}, "reaction_energy_eV": {"covered": {"rev-vdW-DF2": 1.37, "r²SCAN+rVV10": 1.44, "optB88-vdW": 1.42, "RPBE": 1.63, "range": "0.26 eV, 18% of their mean size (0.07 eV without RPBE)", "signs": "agree"}}, "rise_of_the_top_from_the_clean_face_eV": {"rev-vdW-DF2": -0.1, "r²SCAN+rVV10": -0.08, "optB88-vdW": -0.11, "RPBE": 0.27, "range": "0.38 eV, 271% of their mean size (0.03 eV without RPBE)", "signs": "differ, but only by RPBE's"}, "rates": {"about": "By transition-state theory, at kT/h over the highest in free energy of the top and the two sides, with no tunnelling, diffusion or count of equivalent paths. Where two fragments meet, a constant is per site, and is to be multiplied by both coverages. The adsorbate's atoms vibrate harmonically on a rigid slab, with imaginary modes and those under 50 cm⁻¹ raised to that, which understates the entropy of what is loosely bound. They leave out the layer's own vibrations and the entropy of its arrangements.", "°C": [200, 300, 400], "forward": {"rev-vdW-DF2_zero_point_change_to_the_top_eV": -0.07, "rev-vdW-DF2_prefactor_over_the_top_at_300_°C_per_s": "1.7e+12", "log10_rate_constant_per_s": {"rev-vdW-DF2": [-3.4, -0.7, 1.3], "r²SCAN+rVV10": [-4.9, -1.9, 0.3], "optB88-vdW": [-4.0, -1.1, 0.9], "RPBE": [-5.7, -2.6, -0.3], "range": [2.3, 1.9, 1.6], "range_without_RPBE": [1.5, 1.2, 1.0]}}, "backward": {"rev-vdW-DF2_zero_point_change_to_the_top_eV": -0.01, "rev-vdW-DF2_prefactor_over_the_top_at_300_°C_per_s": "5.3e+12", "log10_rate_constant_per_s": {"rev-vdW-DF2": [11.0, 11.3, 11.5], "r²SCAN+rVV10": [10.2, 10.7, 11.0], "optB88-vdW": [11.0, 11.3, 11.5], "RPBE": [11.5, 11.7, 11.9], "range": [1.3, 1.0, 0.9], "range_without_RPBE": [0.8, 0.6, 0.5]}}, "from_the_gas": {"about": "Of an ideal gas that is trapped at every collision, and then either leaves or takes this step, on 15 sites a nm². It assumes a free way to where the path begins, which may be a ready hole in the layer, so the real chance may be orders of magnitude lower.", "collisions_per_site_and_s_at_10_Pa": [15000.0, 13000.0, 12000.0], "log10_chance_per_collision_if_the_way_in_is_free": {"rev-vdW-DF2": [-2.8, -3.0, -3.1], "r²SCAN+rVV10": [-0.8, -1.3, -1.7], "optB88-vdW": [-2.8, -3.0, -3.1], "RPBE": [-15.3, -13.3, -11.9], "range": [14.5, 12.0, 10.2], "range_without_RPBE": [2.0, 1.7, 1.4]}}}, "in_rev-vdW-DF2": {"apart": {"HCHO*": "O to 1 Ir", "CH2*": "C to 1 Ir", "O*": "O to 2 Ir"}, "along_the_path": {"before": {"eV_against_the_top_on_the_structures_mesh": -1.05, "parting_C1–O4_Å": 1.38, "bonded": "C to 1 Ir; O to 1 Ir"}, "top": {"eV_against_the_top_on_the_structures_mesh": 0.0, "parting_C1–O4_Å": 2.33, "bonded": "C to 1 Ir; O to 1 Ir"}, "after": {"eV_against_the_top_on_the_structures_mesh": -0.02, "parting_C1–O4_Å": 2.7, "bonded": "C to 1 Ir; O to 1 Ir"}}, "at_the_top": {"bonds_to_the_slab_Å": {"C1–Ir(s)": [1.91], "O4–Ir(s)": [1.77]}, "own_bonds_Å": {"C1–H2": 1.1, "C1–H3": 1.1}, "bader_charge_e": -0.17, "bader_charges_e": {"C1": -0.08, "H2": 0.2, "H3": 0.2, "O4": -0.48}, "work_function_eV": {"the_layer_alone": 8.56, "with_it": 8.15}, "wavenumbers_cm-1": "147i 238 245 327 358 643 739 765 945 1303 2964 3101", "to_the_nearest_spectators_Å": ["H2–F(l) 2.03", "H3–F(l) 2.06", "H3–F(l) 2.19"], "structure_Å": "C1 0.00 0.00 1.99; H2 -0.79 0.52 2.55; H3 0.80 -0.52 2.54; O4 1.16 2.01 1.84; Ir(s) -0.11 -0.15 0.09; Ir(s) 1.25 2.18 0.08; F(l) -1.52 2.29 1.89; F(l) 2.72 -0.17 1.88; F(l) 1.29 -2.54 1.89"}}, "doubts": ["The barrier to getting through the layer from the gas has no estimate here, and may be what limits this step."], "run_times": ["a search for a fragment's layers with the learned potential PET-MAD (118 atoms): 2,085 s on 16 vCPUs (AMD EPYC).", "anneals by molecular dynamics, and relaxations with a learned potential, and not DFT (110 atoms): 94 s on one shared H100.", "relaxations with a learned potential, and not DFT (110 atoms): 1 s on one shared H100.", "rev-vdW-DF2 relaxation of a slab in our DFT code, 4 runs (110 atoms): 66 to 93 s each on 16 vCPUs (AMD EPYC).", "rev-vdW-DF2 single point on a slab in our DFT code, with a search for lower electronic states, 3 runs (110 to 114 atoms): 64 to 562 s each on 16 vCPUs (AMD EPYC, Intel Xeon).", "a search for a fragment's poses with the learned potential PET-MAD (100 atoms): 155 s on 16 vCPUs (AMD EPYC).", "a search for a step's saddles with the learned potential PET-MAD, 2 runs (100 to 114 atoms): 662 to 2,866 s each on 16 vCPUs (AMD EPYC).", "a search for a fragment's poses among spectators with the learned potential PET-MAD (114 atoms): 435 s on 16 vCPUs (Intel Xeon).", "rev-vdW-DF2 search for a saddle and its ends in our DFT code, with the learned potential PET-MAD choosing the steps (114 atoms): 500 s on 16 vCPUs (AMD EPYC).", "r²SCAN+rVV10 single point on a slab in our DFT code, with a search for lower electronic states, 2 runs (110 to 114 atoms): 309 to 624 s each on 16 vCPUs (AMD EPYC, Intel Xeon).", "optB88-vdW single point on a slab in our DFT code, with a search for lower electronic states, 2 runs (110 to 114 atoms): 61 to 161 s each on 16 vCPUs (AMD EPYC, Intel Xeon).", "RPBE single point on a slab in our DFT code, with a search for lower electronic states, 2 runs (110 to 114 atoms): 54 to 187 s each on 16 vCPUs (AMD EPYC, Intel Xeon).", "rev-vdW-DF2 force constants of an adsorbate by finite differences in our DFT code (114 atoms): 1,091 s on 16 vCPUs (Intel Xeon)."]}